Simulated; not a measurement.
{"formula": "CrH", "space_group": "P6_3/mmc", "property": "relaxed structure and ground state", "method": {"name": "r²SCAN", "program": "VASP 6.6.1", "in_general": "The crystal is relaxed with density functional theory in VASP, a plane-wave PAW code, using r²SCAN, a meta-GGA functional, with spin. DFT starts from a learned potential's guess (PET-MAD or PET-OMat) where that lies near the starting structure, and from the starting structure too where the guess goes far. A few collinear magnetic orders are tried wherever a moment survives, and the relaxation keeps the starting symmetry unless such an order lowers it. All this is at 0 K, for perfectly ordered crystals, without zero-point energy, spin–orbit coupling, a Hubbard U or long-range dispersion forces. VASP gives the energies, forces and stresses, and our own optimiser moves the atoms and the cell, with the stress corrected for the finite cutoff.", "caveats": ["In our tests r²SCAN made most magnetic metals' net moments too large, a few by over half. A weak moment can be several times too large, and even a large one may not be real."]}, "notes": ["In our tests r²SCAN made most magnetic metals' net moments too large, a few by over half. A weak moment can be several times too large, and even a large one may not be real."], "structure": {"cell": {"a": 2.816, "c": 4.536}, "sites": [["Cr", "2c", "1/3", "2/3", 0.25], ["H", "2a", 0, 0, 0]], "relaxed_in": "r²SCAN", "starting_structure": "a calculated one from the Alexandria database", "before_relaxation": {"space_group": "P6_3/mmc", "cell": {"a": 2.67, "c": 4.35}, "sites": [["Cr", "2c", "1/3", "2/3", 0.25], ["H", "2a", 0, 0, 0]]}}, "values": {"volume_Å3_per_atom": 7.79, "density_g_per_cm3": 5.65, "formation_energy_eV_per_atom": 0.04, "cohesive_energy_eV_per_atom": 2.86, "band_gap_eV": 0.0, "magnetic_order": "antiferromagnetic", "net_spin_moment_μB_per_formula_unit": 0.0, "largest_atomic_spin_moment_μB": 2.35}, "notes_on_the_results": {"notes": ["Relaxed CrH: space group P6_3/mmc, 4 atoms in the primitive cell, 7.79 Å³ per atom, 5.65 g/cm³", "Neighbours: Cr has 6 H at 1.98 Å and 12 Cr (6 at 2.79 and 6 at 2.82 Å) [distorted CrH₆ trigonal prism]. H has 6 Cr at 1.98 Å.", "Formation energy: 0.040 eV per atom, from antiferromagnetic bcc Cr (space group Im-3m) and H₂ molecules.", "Magnetism: antiferromagnetic, with no net moment. Spins are opposed in 2/3 of the Cr–Cr pairs at 2.79 Å and in 2/3 at 2.82 Å. The spins form alternating (110) layers, 1.4 Å apart. The moments within atomic spheres, whose radii are about 0.4 of each atom's shortest bond and so grow with it, are Cr ±2.35 μB.", "This is the lowest state found from 22 collinear starts. On one structure close to the final one, rougher runs with fewer k-points give the states these energies in meV per Cr, by the share of Cr–Cr pairs that are opposed: this order (2/3 at 2.79 Å and 2/3 at 2.82 Å), −447; half at 2.79 Å and 2/3 at 2.82 Å, −350; 1/3 at 2.79 Å and 2/3 at 2.82 Å, −212; all at 2.79 Å and none at 2.82 Å, −198; parallel (0.5 μB on Cr), 0. With each relaxed and with the full k-points, this state lies 188 meV per Cr below the state without moments. The list leaves out further states, from −108 up.", "This order strains the crystal by up to 0.4% and shifts atoms by up to 0.07 Å, which is averaged out in the structure above. Before that averaging, Cr has 6 H (2 at 1.93 and 4 at 2.01 Å).", "Band gap (r²SCAN): none, so it is a metal. The density of states at the Fermi level, averaged over about 0.1 eV, is 0.33 per eV per atom."]}, "run_times": {"this_calculation": ["VASP, r²SCAN single point, 27 runs (light settings): from 26 s (4 atoms, 1,152 k-points) to 60 min (16 atoms, 288 k-points, spin-polarised) on 4 vCPUs (AMD EPYC), summing to 2.6 h.", "VASP, r²SCAN single point, 3 runs (spin-polarised): from 2.6 min (8 atoms, 672 k-points) to 4.6 min (16 atoms, 288 k-points, light settings) on 16 vCPUs (AMD EPYC), summing to 10 min.", "The learned potential PET-OMat, finite-difference Hessian to precondition DFT's relaxation, 12 runs: from 6 s (8 atoms) to 9 s (4 atoms) on 4 vCPUs, summing to 95 s.", "VASP, r²SCAN relaxation, 6 runs (4 atoms, 847 k-points): from 60 s (3 steps) to 8.7 min (spin-polarised, 5 steps) on 4 vCPUs (AMD EPYC), summing to 26 min.", "VASP, r²SCAN relaxation, 6 runs: from 69 s (4 atoms, 4,800 k-points, 3 steps) to 12 min (8 atoms, 432 k-points, spin-polarised, 7 steps) on 16 vCPUs, summing to 44 min.", "VASP, r²SCAN single point with band energies (8 atoms, 672 k-points, bands at 307 k-points, spin-polarised): 5.5 min on 16 vCPUs (AMD EPYC).", "Together these used 28 vCPU-hours."]}}